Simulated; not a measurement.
{"formula": "WFe2", "space_group": "Fd-3m", "property": "plasma frequency and Fermi velocity", "method": {"name": "r²SCAN", "program": "The DFT code and BoltzTraP2 26.3.1", "known_error": "In our tests on 28 metals, its plasma frequencies missed the measured ones by 13% in the median and were mostly too high, most of all in the magnets Fe and FeSn, at 1.7 and 2.6 times the measured."}, "notes": ["BoltzTraP2 interpolated the bands from 220 irreducible k-points. The sums over the Fermi surface are at 300 K, without spin–orbit coupling. The plasma frequency is Drude's, unscreened. All electrons are taken to have one mean free path λ, which isn't calculated. Correlations that make electrons heavier are left out.", "These are the figures of the magnetic order that is given, and can change much with that order.", "The remaining notes are on the crystal's structure and ground state.", "r²SCAN puts the magnetic metals Cr, Fe and Co too low in energy beside many of their compounds, so one that has been made can seem unstable, most of all where that element is among its competing phases.", "r²SCAN can give a metal moments that are too large, or that the real one lacks, and can choose the wrong order."], "caution": "The crystal's structure or ground state is in some doubt; see the notes after the results.", "structure": {"origin_choice": 2, "cell": {"a": 6.75}, "sites": [["W", "8a", 0.125, 0.125, 0.125], ["Fe", "16d", 0.5, 0.5, 0.5]], "relaxed_in": "r²SCAN", "starting_structure": "a calculated one from the Open Quantum Materials Database"}, "values": {"plasma_frequency_eV": 4.05, "rms_fermi_velocity_1e5_m_per_s": 2.93, "resistivity_times_mean_free_path_1e-16_ohm_m2": 9.42, "spin_polarisation_of_current_percent": 21}, "ground_state": {"method": "r²SCAN", "program": "dft", "energy_above_hull_meV_per_atom": 141, "magnetic_order": "ferromagnetic"}, "notes_on_the_results": {"notes": ["The mean plasma frequency is 3.16 eV for the majority spin and 2.54 eV for the minority spin, which add in squares. In these sums the two spins have 0.55 and 0.39 states per eV and atom, with root-mean-square velocities of 2.99 and 2.84 × 10⁵ m/s. With one relaxation time, the current's spin polarisation is 21%, in favour of the majority spin.", "The remaining notes are on the crystal's structure and ground state.", "Another structure of this formula, one from the Materials Project in space group P6_3/mmc, lies 9 meV per atom below the crystal."]}, "run_times": {"this_property": ["r²SCAN single point with band energies, 2 runs (6 atoms, 12×12×12 k-mesh, spin-polarised): 17 s (bands at 45 k-points) and 19 s (bands at 104 k-points) on 4 vCPUs (AMD EPYC).", "r²SCAN single point with band energies, 3 runs (6 atoms, 12×12×12 k-mesh, spin-polarised): from 8 s (bands at 220 k-points) to 13 s (bands at 320 k-points) on 16 vCPUs (AMD EPYC), summing to 33 s.", "BoltzTraP2, band interpolation and Boltzmann transport, 3 runs (6 atoms): from 7 s (11 bands, 45 irreducible k-points) to 8 s (12 bands, 220 irreducible k-points) on 4 vCPUs (Intel Xeon), summing to 22 s.", "Together these used 13 vCPU-minutes."]}}